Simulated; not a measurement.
{"formula": "Y2PdIn", "space_group": "P4/mmm", "property": "relaxed structure and formation energy", "method": {"name": "r²SCAN", "program": "dft", "known_error": "On alloys and other crystals with few anions or none in our tests, it missed measured formation enthalpies by 0.05 eV per atom and volumes by 1.5% on average. Its competing phases and elements may have used any of our builds. Put on one zero, their energies agreed within 0.13 meV per atom in nine of ten, but about one magnetic run in fifty ended in another state."}, "notes": ["A learned potential took the relaxation's first steps, and DFT finished it. No distortion of lower symmetry was looked for, except any that an order of spins or orbitals brings, so the crystal may be unstable against one.", "The hull is built from a list of measured and predicted phases of these elements, in the same method. Most of those were relaxed by a learned potential and then loosely by DFT, which in a few left the potential's cell as it was.", "In our tests the cohesive energies of 22 transition metals missed by 0.4 eV per atom on average, and a compound carries its elements' errors in proportion.", "The states at the Fermi level are averaged over about 0.1 eV.", "The formation energy is relative to hcp Y (ferromagnetic in r²SCAN, unlike the real metal; the moments lower that metal by about 40 meV per Y atom), fcc Pd (ferromagnetic in r²SCAN, unlike the real metal; the moments lower that metal by about 10 meV per Pd atom) and tetragonal In."], "structure": {"cell": {"a": 5.104, "c": 3.699}, "sites": [["Y", "2e", 0, 0.5, 0.5], ["Pd", "1a", 0, 0, 0], ["In", "1c", 0.5, 0.5, 0]], "relaxed_in": "r²SCAN", "before_relaxation": {"source": "a calculated one from the Alexandria database", "space_group": "P4/mmm", "cell": {"a": 5.113, "c": 3.729}, "sites": [["Y", "2e", 0, 0.5, 0.5], ["Pd", "1a", 0, 0, 0], ["In", "1c", 0.5, 0.5, 0]]}}, "values": {"formation_energy_eV_per_atom": -0.691, "energy_above_hull_meV_per_atom": 105, "cohesive_energy_eV_per_atom": 4.38, "band_gap_eV": 0.0, "states_at_fermi_level_per_eV_per_atom": 0.5, "unenhanced_sommerfeld_coefficient_mJ_per_K2_per_mol_of_atoms": 1.18, "density_g_per_cm3": 6.88, "volume_Å3_per_atom": 24.09, "magnetic_order": "none", "dimensions_of_bonding": 3, "is_polar": false, "nearest_neighbours_Å": {"Y–In": 3.15, "Y–Pd": 3.15}, "neighbours": {"Y": "4 Pd at 3.15 Å, 4 In at 3.15 Å and 6 Y (4 at 3.61 and 2 at 3.70 Å)", "Pd": "8 Y at 3.15 Å and 4 In at 3.61 Å", "In": "8 Y at 3.15 Å, 4 Pd at 3.61 Å and 2 In at 3.70 Å"}, "shortest_distances_of_other_pairs_Å": {"Pd–Pd": 3.7}, "lowest_mixture_of_other_formulas": [{"formula": "Y11Pd4In9", "space_group": "Cmmm", "share_of_atoms": 0.462, "formation_energy_eV_per_atom": -0.788, "structure_is_by_analogy": true}, {"formula": "YPd", "space_group": "Cmcm", "share_of_atoms": 0.346, "formation_energy_eV_per_atom": -0.921, "structure_is_from": "the Materials Project"}, {"formula": "Y3In2", "space_group": "I4/mcm", "share_of_atoms": 0.192, "formation_energy_eV_per_atom": -0.592, "structure_is_by_analogy": true}], "energy_above_that_mixture_meV_per_atom": 105}, "notes_on_the_results": {"notes": ["Another structure of this formula, one from Alexandria in space group P4/mmm too but with its atoms arranged differently, lies 64 meV per atom below the crystal. That structure has a formation energy of −0.756 eV per atom and 24.1 Å³ per atom, and is listed with 4 atoms in its primitive cell. On its own mesh of k-points, that structure's gap is zero in r²SCAN.", "No lower state came from starting with parallel spins."]}, "run_times": {"relaxation_and_ground_state": ["The learned potential PET-MAD, first guess at the structure, which DFT may not use (4 atoms): 11 s on 4 vCPUs (AMD EPYC).", "r²SCAN single point, 4 runs (4 atoms): from 11 s (320 k-points, light settings) to 15 s (320 k-points, spin-polarised, light settings) on 4 vCPUs (Intel Xeon), summing to 53 s.", "r²SCAN relaxation (4 atoms, 350 k-points, 4 steps): 23 s on 4 vCPUs (Intel Xeon).", "r²SCAN relaxation (4 atoms, 2,106 k-points, 5 steps): 5 s on 16 vCPUs (AMD EPYC).", "r²SCAN single point with band energies (4 atoms, 448 k-points, bands at 228 k-points): 23 s on 4 vCPUs (Intel Xeon).", "Together these used 8.7 vCPU-minutes."]}}